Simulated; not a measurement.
{"formula": "LaNiO2", "space_group": "P4/mmm", "property": "the elastic constants, and the bulk, shear and Young's moduli, in a hybrid", "method": {"name": "small strains in a hybrid, starting from the crystal as relaxed in PBE0", "program": "dft", "run_in": "PBE0", "in_general": "The crystal is strained slightly along each independent direction, in the hybrid that relaxed it and its own magnetic order. Each cell's atoms are relaxed on a coarse k-mesh, and r²SCAN's change of stress on a fine one corrects for that, except in a magnetic or correlated insulator, or where a strain nearly closes r²SCAN's gap. The moduli are Hill's means at 0 K. The DFT code relaxes the crystal and each strained cell's atoms, and gives the stresses. Our own scripts combine them and fit the constants.", "caveats": ["The DFT code strained the relaxed crystal in PBE0. Its largest moment is 1.02 μB. Its stresses are corrected for a coarse k-mesh by runs of r²SCAN.", "Those differ slightly, which adds to the error of any difference between the runs, and can by itself fail a check."]}, "caution": "Some of these results are doubtful; see the notes after them.", "structure": {"cell": {"a": 3.974, "c": 3.33}, "sites": [["La", "1a", 0, 0, 0], ["Ni", "1d", 0.5, 0.5, 0.5], ["O", "2e", 0, 0.5, 0.5]], "relaxed_in": "PBE0", "starting_structure": "a calculated one from the Materials Project"}, "values": {"bulk_modulus_in_GPa": 157, "shear_modulus_in_GPa": 69, "Young's_modulus_in_GPa": 180}, "notes_on_the_results": {"notes": ["The DFT code strained the relaxed crystal in PBE0. Its largest moment is 1.02 μB. Its stresses are corrected for a coarse k-mesh by runs of r²SCAN. r²SCAN has next to no gap there, so a second coarse mesh checks that correction. With unscreened exchange a metal's shear constants may be further off.", "Elastic constants in GPa (atoms relaxed under strains of about 2%, x along a and y in the plane of a and b): C₁₁ = 323, C₁₂ = 141, C₁₃ = 58.5, C₃₃ = 272, C₄₄ = 37.7, C₆₆ = 91.8.", "A polycrystal, by Hill's mean: bulk modulus 157 GPa, shear modulus 68.9 GPa, Young's modulus 180 GPa, Poisson's ratio 0.31.", "With 250 k-points on the coarse mesh in place of 128, the bulk and shear moduli are 157 and 70.2 GPa, and single strains' stiffnesses move by up to 5%.", "Held at PBE0's lattice and not its own, and with its atoms relaxed, r²SCAN gives a bulk modulus of 158 GPa and a shear modulus of 72.8 GPa."], "on_the_method": {"caveats": ["r²SCAN has next to no gap there, so a second coarse mesh checks that correction. With unscreened exchange a metal's shear constants may be further off.", "With 250 k-points on the coarse mesh in place of 128, the bulk and shear moduli are 157 and 70.2 GPa, and single strains' stiffnesses move by up to 5%."]}}, "run_times": {"this_calculation": ["r²SCAN relaxation in a fixed cell for the elastic constants, 5 runs (8 atoms, 2,880 k-points, spin-polarised, 1 step): 92 s to 4.8 min each on 16 vCPUs (Intel Xeon), summing to 16 min.", "PBE0 relaxation in a fixed cell for the elastic constants, 5 runs (8 atoms, 128 k-points, spin-polarised, 1 step): 2.0 to 3.0 min each on 16 vCPUs, summing to 12 min.", "r²SCAN single point for the elastic constants, 9 runs (8 atoms, spin-polarised): from 15 s (128 k-points) to 27 s (250 k-points) on 4 vCPUs (Intel Xeon), summing to 3.1 min.", "r²SCAN single point for the elastic constants, 5 runs (8 atoms, 2,880 k-points, spin-polarised): 54 s to 3.2 min each on 16 vCPUs, summing to 8.5 min.", "PBE0 single point for the elastic constants, 4 runs (8 atoms, 250 k-points, spin-polarised): 5.8 to 9.3 min each on 16 vCPUs, summing to 30 min.", "Together these used 18 vCPU-hours."]}}